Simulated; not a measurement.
{"material": "amorphous Fe₅₃Co₃₃Y₁₄", "nominal_atomic_percent": {"Co": 33.0, "Fe": 53.0, "Y": 14.0}, "how_its_cells_were_made": "The learned potential PET-OMat-S 1.0 cooled 4 melts of about 100 atoms (starting temperature 1500 to 1700 K) at 12 to 14 K/ps, with its pressure corrected to DFT's, to 45% of their starting temperature, and then to 300 K in a few ps. VASP, in r²SCAN at one k-point, with collinear spin from a ferromagnetic start, then relaxed each glass's atoms and volume at 0 K. So fast a quench leaves more disorder than a real glass has, and the composition may really crystallise or unmix.", "cell": "Number 1 of 4. One cell's values scatter about the glass's.", "atoms_in_the_cell": {"Co": 32, "Fe": 52, "Y": 14}, "structure": {"method": "A learned potential's quench, relaxed in r²SCAN by VASP.", "cubic_cell_side_angstrom": 11.191, "positions_angstrom": {"Co": [[5.76, 0.78, 7.7], [5.2, 5.29, 6.44], [0.0, 7.98, 5.4], [8.8, 6.79, 2.6], [10.16, 5.72, 9.15], [2.61, 9.59, 2.22], [1.41, 0.04, 3.28], [5.28, 6.58, 10.7], [4.0, 1.26, 6.4], [1.98, 7.51, 6.64], [1.94, 0.13, 5.83], [0.4, 5.38, 6.26], [10.71, 6.21, 1.31], [8.52, 10.57, 3.98], [3.92, 10.72, 4.34], [2.71, 4.11, 0.68], [5.96, 9.01, 0.11], [0.29, 7.32, 10.48], [4.03, 7.23, 5.59], [6.02, 7.33, 1.75], [7.57, 8.96, 5.74], [3.81, 5.3, 4.16], [4.87, 4.3, 0.01], [1.52, 6.06, 8.5], [1.34, 2.44, 10.91], [1.86, 9.04, 11.11], [9.97, 0.96, 3.03], [1.48, 3.97, 4.57], [3.99, 8.73, 9.76], [6.09, 0.17, 0.72], [0.89, 9.64, 6.98], [10.94, 7.66, 7.88]], "Fe": [[8.54, 8.1, 8.34], [1.01, 5.05, 10.69], [4.08, 6.84, 8.15], [10.96, 10.44, 4.86], [11.11, 0.68, 7.08], [2.89, 6.51, 10.42], [5.1, 1.68, 4.29], [9.22, 8.3, 4.32], [7.25, 10.14, 7.77], [5.05, 9.59, 2.24], [3.71, 1.93, 0.23], [1.74, 2.56, 6.66], [1.84, 6.56, 4.38], [1.76, 6.99, 1.47], [3.58, 3.34, 2.75], [0.31, 1.72, 4.72], [7.51, 1.99, 3.8], [6.21, 7.44, 6.85], [9.21, 3.47, 8.54], [0.58, 3.9, 8.48], [10.66, 0.94, 0.79], [2.68, 1.78, 4.34], [8.9, 1.09, 10.48], [10.89, 1.81, 9.3], [3.87, 10.52, 0.22], [7.66, 10.19, 10.07], [3.75, 7.75, 3.32], [5.74, 3.86, 3.87], [1.3, 2.26, 2.2], [3.85, 8.04, 0.85], [8.44, 10.62, 1.13], [10.81, 6.3, 3.77], [1.88, 8.42, 8.83], [3.78, 0.72, 2.31], [6.43, 0.05, 3.04], [1.27, 4.82, 2.37], [3.98, 3.42, 5.6], [8.2, 1.77, 1.54], [8.74, 1.01, 7.97], [6.65, 0.09, 5.56], [1.7, 0.16, 0.69], [2.06, 9.11, 4.67], [4.21, 5.73, 1.82], [5.64, 9.11, 4.48], [6.2, 8.26, 9.1], [2.69, 5.23, 6.51], [10.43, 3.09, 6.55], [5.73, 2.25, 1.85], [5.34, 10.72, 9.53], [9.58, 9.68, 6.71], [7.52, 8.87, 2.59], [9.2, 1.12, 5.45]], "Y": [[6.92, 5.42, 8.88], [10.91, 9.13, 2.14], [6.55, 6.46, 4.23], [7.12, 4.71, 1.41], [9.98, 3.7, 0.13], [9.75, 3.74, 3.66], [10.6, 10.05, 9.67], [2.45, 0.42, 8.95], [9.03, 6.15, 6.37], [6.98, 3.01, 6.43], [6.49, 2.2, 10.02], [8.49, 7.54, 11.1], [4.21, 9.62, 6.98], [3.61, 3.78, 8.79]]}}, "density": {"method": "The volume that VASP's r²SCAN gave after the learned potential's quench.", "known_error": "Against 31 measured amorphous metals it was 3% high on average, and its root-mean-square error in a change was 9%.", "g_per_cm3": 7.15}}